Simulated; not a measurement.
{"series": "on hydroxylated hexagonal La₂O₃(0001), with 10.0 OH per nm²: La(iPrCp)₃ loses one iPrCp after another, the first as it arrives from the gas", "what_changes": "the number of ligands already lost", "about": "These values are gathered from the members' own records, and the series may have further members that aren't given here. A pair of members is compared in the methods that have both. The methods disagree on it if two put it in opposite orders, each by more than any stated margin, and it's otherwise too close to tell if one is within that margin. Signs are counted likewise. A percentage is null where the mean size is within the margin. Agreement between methods doesn't show that they're right.", "quantities": [{"quantity": "the barrier from the lowest earlier minimum on the surface to the saddle, in eV", "methods_and_checks": ["Plane-wave PAW DFT on slabs in the DFT code, with no zero-point terms. A learned potential proposed the structures, r²SCAN+rVV10 converged them, and any other method is a single point on those. This sort of step missed our check against measurements. Against 4 measured apparent activation energies, of silanes with silica's OH and of water with Al–CH₃, with zero-point terms added, r²SCAN+rVV10 was off by 0.27 eV on average (31% of their mean size), and too low in 2. On the same structures the error was 0.26 eV (30%) in HSE06-D3(BJ), 0.28 eV (33%) in rev-vdW-DF2, 0.48 eV (56%) in RPBE. Of 5 differences over 0.3 eV between those cases, r²SCAN+rVV10 had the right sign in 3, and was off by 0.45 eV (55%) on average. One reference was measured in supercritical CO₂, and one is our slope through two measured rates. No barrier of a metal precursor, or on a nitride, was checked. As a rough test of energies, one molecule's ligand exchanges in r²SCAN+rVV10 released this share of a whole cycle's measured heat, which includes the film's condensation: 72% for Al₂O₃. RPBE has no dispersion term, so can put a state that dispersion binds, as it does a large adsorbed molecule, far too high. The methods' agreement is therefore also counted without it."], "members": [{"member": "0", "note": "Its own record lists a doubt. Its path starts with a bond already parted, so its barrier may be only a later part's.", "r²SCAN+rVV10": 0.72, "HSE06-D3(BJ)": 0.8, "rev-vdW-DF2": 0.59, "RPBE": 0.61, "ωB97M-V": 0.96}, {"member": "1", "r²SCAN+rVV10": 0.89, "HSE06-D3(BJ)": 1.01, "rev-vdW-DF2": 0.77, "RPBE": 0.82, "ωB97M-V": 1.08}], "agreement": {"margin": 0.03, "all methods but RPBE": {"on_each_member's_sign": {"agree": 2, "disagree": 0}, "on_each_pair's_order": {"agree": 1, "disagree": 0}}, "all methods": {"on_each_member's_sign": {"agree": 2, "disagree": 0}, "on_each_pair's_order": {"agree": 1, "disagree": 0}}, "HSE06-D3(BJ) against r²SCAN+rVV10": {"on_each_member's_sign": {"agree": 2, "disagree": 0}, "on_each_pair's_order": {"agree": 1, "disagree": 0}, "mean_difference": 0.1, "mean_absolute_difference_as_percent_of_the_mean_size": 12.4, "mean_absolute_difference_in_changes_between_members_as_percent_of_their_mean_size": 23.5}, "rev-vdW-DF2 against r²SCAN+rVV10": {"on_each_member's_sign": {"agree": 2, "disagree": 0}, "on_each_pair's_order": {"agree": 1, "disagree": 0}, "mean_difference": -0.125, "mean_absolute_difference_as_percent_of_the_mean_size": 15.5, "mean_absolute_difference_in_changes_between_members_as_percent_of_their_mean_size": 5.9}, "ωB97M-V against r²SCAN+rVV10": {"on_each_member's_sign": {"agree": 2, "disagree": 0}, "on_each_pair's_order": {"agree": 1, "disagree": 0}, "mean_difference": 0.215, "mean_absolute_difference_as_percent_of_the_mean_size": 26.7, "mean_absolute_difference_in_changes_between_members_as_percent_of_their_mean_size": 29.4}, "RPBE against r²SCAN+rVV10": {"on_each_member's_sign": {"agree": 2, "disagree": 0}, "on_each_pair's_order": {"agree": 1, "disagree": 0}, "mean_difference": -0.09, "mean_absolute_difference_as_percent_of_the_mean_size": 11.2, "mean_absolute_difference_in_changes_between_members_as_percent_of_their_mean_size": 23.5}}}, {"quantity": "the largest rise on the whole way from the reactants to the products, any desorption included, in eV", "methods_and_checks": ["Plane-wave PAW DFT on slabs in the DFT code, with no zero-point terms. A learned potential proposed the structures, r²SCAN+rVV10 converged them, and any other method is a single point on those. This sort of step missed our check against measurements. Against 4 measured apparent activation energies, of silanes with silica's OH and of water with Al–CH₃, with zero-point terms added, r²SCAN+rVV10 was off by 0.27 eV on average (31% of their mean size), and too low in 2. On the same structures the error was 0.26 eV (30%) in HSE06-D3(BJ), 0.28 eV (33%) in rev-vdW-DF2, 0.48 eV (56%) in RPBE. Of 5 differences over 0.3 eV between those cases, r²SCAN+rVV10 had the right sign in 3, and was off by 0.45 eV (55%) on average. One reference was measured in supercritical CO₂, and one is our slope through two measured rates. No barrier of a metal precursor, or on a nitride, was checked. As a rough test of energies, one molecule's ligand exchanges in r²SCAN+rVV10 released this share of a whole cycle's measured heat, which includes the film's condensation: 72% for Al₂O₃. RPBE has no dispersion term, so can put a state that dispersion binds, as it does a large adsorbed molecule, far too high. The methods' agreement is therefore also counted without it."], "members": [{"member": "0", "note": "Its own record lists a doubt. Its path starts with a bond already parted, so its barrier may be only a later part's.", "r²SCAN+rVV10": 1.24, "HSE06-D3(BJ)": 1.33, "rev-vdW-DF2": 0.94, "RPBE": 1.62, "ωB97M-V": 1.37}, {"member": "1", "r²SCAN+rVV10": 1.87, "HSE06-D3(BJ)": 2.08, "rev-vdW-DF2": 1.56, "RPBE": 0.82, "ωB97M-V": 2.0}], "agreement": {"margin": 0.03, "all methods but RPBE": {"on_each_member's_sign": {"agree": 2, "disagree": 0}, "on_each_pair's_order": {"agree": 1, "disagree": 0}}, "all methods": {"on_each_member's_sign": {"agree": 2, "disagree": 0}, "on_each_pair's_order": {"agree": 0, "disagree": 1}}, "HSE06-D3(BJ) against r²SCAN+rVV10": {"on_each_member's_sign": {"agree": 2, "disagree": 0}, "on_each_pair's_order": {"agree": 1, "disagree": 0}, "mean_difference": 0.15, "mean_absolute_difference_as_percent_of_the_mean_size": 9.6, "mean_absolute_difference_in_changes_between_members_as_percent_of_their_mean_size": 19.0}, "rev-vdW-DF2 against r²SCAN+rVV10": {"on_each_member's_sign": {"agree": 2, "disagree": 0}, "on_each_pair's_order": {"agree": 1, "disagree": 0}, "mean_difference": -0.305, "mean_absolute_difference_as_percent_of_the_mean_size": 19.6, "mean_absolute_difference_in_changes_between_members_as_percent_of_their_mean_size": 1.6}, "ωB97M-V against r²SCAN+rVV10": {"on_each_member's_sign": {"agree": 2, "disagree": 0}, "on_each_pair's_order": {"agree": 1, "disagree": 0}, "mean_difference": 0.13, "mean_absolute_difference_as_percent_of_the_mean_size": 8.4, "mean_absolute_difference_in_changes_between_members_as_percent_of_their_mean_size": 0.0}, "RPBE against r²SCAN+rVV10": {"on_each_member's_sign": {"agree": 2, "disagree": 0}, "on_each_pair's_order": {"agree": 0, "disagree": 1}, "mean_difference": -0.335, "mean_absolute_difference_as_percent_of_the_mean_size": 46.0, "mean_absolute_difference_in_changes_between_members_as_percent_of_their_mean_size": 227.0}}}, {"quantity": "the reaction energy, in eV", "methods_and_checks": ["Plane-wave PAW DFT on slabs in the DFT code, with no zero-point terms. A learned potential proposed the structures, r²SCAN+rVV10 converged them, and any other method is a single point on those. This sort of step missed our check against measurements. Against 4 measured apparent activation energies, of silanes with silica's OH and of water with Al–CH₃, with zero-point terms added, r²SCAN+rVV10 was off by 0.27 eV on average (31% of their mean size), and too low in 2. On the same structures the error was 0.26 eV (30%) in HSE06-D3(BJ), 0.28 eV (33%) in rev-vdW-DF2, 0.48 eV (56%) in RPBE. Of 5 differences over 0.3 eV between those cases, r²SCAN+rVV10 had the right sign in 3, and was off by 0.45 eV (55%) on average. One reference was measured in supercritical CO₂, and one is our slope through two measured rates. No barrier of a metal precursor, or on a nitride, was checked. As a rough test of energies, one molecule's ligand exchanges in r²SCAN+rVV10 released this share of a whole cycle's measured heat, which includes the film's condensation: 72% for Al₂O₃. RPBE has no dispersion term, so can put a state that dispersion binds, as it does a large adsorbed molecule, far too high. The methods' agreement is therefore also counted without it."], "members": [{"member": "0", "note": "Its own record lists a doubt. Its path starts with a bond already parted, so its barrier may be only a later part's.", "r²SCAN+rVV10": -1.3, "HSE06-D3(BJ)": -1.81, "rev-vdW-DF2": -1.17, "RPBE": -0.06, "ωB97M-V": -1.24}, {"member": "1", "r²SCAN+rVV10": 1.81, "HSE06-D3(BJ)": 2.02, "rev-vdW-DF2": 1.5, "RPBE": 0.04, "ωB97M-V": 1.93}], "agreement": {"margin": 0.03, "all methods but RPBE": {"on_each_member's_sign": {"agree": 2, "disagree": 0}, "on_each_pair's_order": {"agree": 1, "disagree": 0}}, "all methods": {"on_each_member's_sign": {"agree": 2, "disagree": 0}, "on_each_pair's_order": {"agree": 1, "disagree": 0}}, "HSE06-D3(BJ) against r²SCAN+rVV10": {"on_each_member's_sign": {"agree": 2, "disagree": 0}, "on_each_pair's_order": {"agree": 1, "disagree": 0}, "mean_difference": -0.15, "mean_absolute_difference_as_percent_of_the_mean_size": 23.2, "mean_absolute_difference_in_changes_between_members_as_percent_of_their_mean_size": 23.2}, "rev-vdW-DF2 against r²SCAN+rVV10": {"on_each_member's_sign": {"agree": 2, "disagree": 0}, "on_each_pair's_order": {"agree": 1, "disagree": 0}, "mean_difference": -0.09, "mean_absolute_difference_as_percent_of_the_mean_size": 14.1, "mean_absolute_difference_in_changes_between_members_as_percent_of_their_mean_size": 14.1}, "ωB97M-V against r²SCAN+rVV10": {"on_each_member's_sign": {"agree": 2, "disagree": 0}, "on_each_pair's_order": {"agree": 1, "disagree": 0}, "mean_difference": 0.09, "mean_absolute_difference_as_percent_of_the_mean_size": 5.8, "mean_absolute_difference_in_changes_between_members_as_percent_of_their_mean_size": 1.9}, "RPBE against r²SCAN+rVV10": {"on_each_member's_sign": {"agree": 2, "disagree": 0}, "on_each_pair's_order": {"agree": 1, "disagree": 0}, "mean_difference": -0.265, "mean_absolute_difference_as_percent_of_the_mean_size": 96.8, "mean_absolute_difference_in_changes_between_members_as_percent_of_their_mean_size": 96.8}}}]}